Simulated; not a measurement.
{"formula": "BaZrO3", "space_group": "I4/mcm", "property": "infrared spectrum", "method": {"name": "r²SCAN, from the harmonic vibrations at Γ and the Born charges", "program": "dft", "known_error": "In our tests of r²SCAN on 200 measured infrared and Raman lines of 41 crystals, half of the frequencies were within 1.6% and nine in ten within 7%, soft ones worst, but no intensity was compared with a measurement."}, "notes": ["The lines are at their harmonic, transverse frequencies. Stability away from Γ wasn't calculated. Only some are described one by one, mostly the strongest. Intensities are areas, averaged over directions and for a mole of the formula as it's written. A relative one has the largest as 100, and is null where symmetry forbids the line. Brackets give the direction of the field that is absorbed. Only the main shares of the kinetic energy are given. A line with no motion named may still stretch bonds.", "The remaining notes are on the crystal's structure and ground state.", "The gap in r²SCAN is typically 20 to 30% too narrow, by our tests."], "caution": "Some of these results are doubtful; see the notes after them.", "structure": {"cell": {"a": 5.945, "c": 8.412}, "sites": [["Ba", "4b", 0, 0.5, 0.25], ["Zr", "4c", 0, 0, 0], ["O", "4a", 0, 0, 0.25], ["O", "8h", 0.2428, 0.7428, 0]], "relaxed_in": "r²SCAN", "starting_structure": "a calculated one from the Materials Project"}, "values": {"infrared_active_lines": 8, "strongest_line_cm-1": 198, "its_intensity_km_per_mol": 2161, "total_intensity_km_per_mol": 6864, "highest_polar_longitudinal_frequency_cm-1": 691, "lines": [{"frequency_cm-1": 9, "symmetry": "Eg", "relative_intensity": null, "raman_active": true, "kinetic_energy": "O 100%"}, {"frequency_cm-1": 106, "symmetry": "Eu (⊥ c)", "relative_intensity": 42, "raman_active": false, "kinetic_energy": "Ba 45%, O 43%"}, {"frequency_cm-1": 106, "symmetry": "A2u (∥ c)", "relative_intensity": 21, "raman_active": false, "kinetic_energy": "Ba 45%, O 43%"}, {"frequency_cm-1": 198, "symmetry": "Eu (⊥ c)", "relative_intensity": 100, "raman_active": false, "kinetic_energy": "Zr 52%, O 43%"}, {"frequency_cm-1": 198, "symmetry": "A2u (∥ c)", "relative_intensity": 52, "raman_active": false, "kinetic_energy": "Zr 53%, O 41%"}, {"frequency_cm-1": 200, "symmetry": "Eu (⊥ c)", "relative_intensity": 4, "raman_active": false, "kinetic_energy": "O 98%"}, {"frequency_cm-1": 494, "symmetry": "Eu (⊥ c)", "relative_intensity": 66, "raman_active": false, "kinetic_energy": "O 99%", "motion": "stretches Zr–O"}, {"frequency_cm-1": 494, "symmetry": "A2u (∥ c)", "relative_intensity": 33, "raman_active": false, "kinetic_energy": "O 99%", "motion": "stretches Zr–O"}, {"frequency_cm-1": 799, "symmetry": "A2g", "relative_intensity": null, "raman_active": false, "kinetic_energy": "O 100%", "motion": "stretches Zr–O"}], "all_absorbing_lines_cm-1": [106, 106, 198, 198, 200, 303, 494, 494], "their_relative_intensities": [42, 21, 100, 52, 4, 0, 66, 33]}, "measured": ["The measured highest infrared-active phonon that isn't an LO mode is 516 cm⁻¹, at room temperature, by infrared reflectivity, on a single crystal, for the crystal whose published structure has space group Pm-3m (Gim et al., arXiv:2206.14042, 2022).", "A measured frequency includes anharmonicity, which a harmonic one leaves out, and a mode that the measurement doesn't see can lie higher."], "ground_state": {"method": "r²SCAN", "program": "dft", "energy_above_hull_meV_per_atom": 0, "magnetic_order": "none"}, "notes_on_the_results": {"notes": ["By symmetry, the optical modes are A1g + B1g + 2B2g + 3Eg, seen in Raman spectra alone; 3A2u + 5Eu, seen in infrared spectra alone; and A1u + 2A2g + B1u, seen in neither.", "The Born charges, as means over directions and each element's atoms, are 2.71 for Ba, 6.01 for Zr and −2.91 for O.", "The lowest vibration at Γ, at 9 cm⁻¹, is too near zero to tell whether the crystal would distort."]}, "run_times": {"this_property": ["r²SCAN DFPT Γ-point phonons, permittivity and Born charges with their ground state (10 atoms, 75 k-points, 144-point k-mesh for the field's response in a reduced basis): 2.1 min on 16 vCPUs (AMD EPYC)."]}}